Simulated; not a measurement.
{"formula": "Sr2Ca5Mg", "space_group": "I4/mmm", "property": "magnetic ground state among collinear orders", "method": {"name": "r²SCAN", "program": "dft", "known_error": "On metals with no moment on V to Ni or in an f shell in our tests, it told rightly whether a magnet has a net moment or is an antiferromagnet in 4 of 7, gave moments to 7 of 18 that have no magnetic order, and made weak magnets' moments several times too large. Its competing phases and elements may have used any of our builds. Put on one zero, their energies agreed within 0.13 meV per atom in nine of ten, but about one magnetic run in fifty ended in another state."}, "notes": ["The moments are spins alone, and a site's is that within a sphere whose radius is about 0.4 of its atom's shortest bond."], "caution": "Some of these results are doubtful; see the notes after them.", "values": {"magnetic_order": "antiferromagnetic", "kind_of_order_is_decided_in_this_method": false, "net_moment_μB_per_formula_unit": 0.0}, "structure": {"cell": {"a": 5.722, "c": 21.043}, "sites": [["Sr", "4e", 0, 0, 0.2481], ["Ca", "2a", 0, 0, 0], ["Ca", "8g", 0, 0.5, 0.1076], ["Mg", "2b", 0, 0, 0.5]], "relaxed_in": "r²SCAN", "starting_structure": "a calculated one from the Alexandria database"}, "ground_state": {"method": "r²SCAN", "program": "dft", "energy_above_hull_meV_per_atom": 49}, "notes_on_the_results": {"notes": ["The magnetic order is undecided, since the lowest states are too close to rank with confidence. The values are for one of them. Spins are parallel out to 8.09 Å, and opposed in all of the Mg–Mg pairs at 11.27 Å and in none at 11.44 Å. The spins form alternating (001) layers, 10.5 Å apart. Only some starts reach its moments, and DFT often gives such a metal moments that the real one lacks, so this one's may not be real.", "This is the lowest state found from 13 collinear starts. With the two compared states relaxed and with the full k-points, this state lies 3.4 meV per Mg below the state without moments."]}}